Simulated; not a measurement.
{"formula": "ZrRh2Au", "space_group": "P4/mmm", "property": "magnetic ground state among collinear orders", "method": {"name": "r²SCAN", "program": "dft", "known_error": "On metals with no moment on V to Ni or in an f shell in our tests, it told rightly whether a magnet has a net moment or is an antiferromagnet in 4 of 7, gave moments to 7 of 18 that have no magnetic order, and made weak magnets' moments several times too large. Its competing phases and elements may have used one too. Put on one zero, their energies agreed within 0.13 meV per atom in nine of ten, but about one magnetic run in fifty ended in another state."}, "notes": ["The moments are spins alone, and a site's is that within a sphere whose radius is about 0.4 of its atom's shortest bond.", "The values with spin–orbit coupling rest on a further run, with no atom moved and the spins started along c. All the others leave it out."], "caution": "Some of these results are doubtful; see the notes after them.", "structure": {"cell": {"a": 4.094, "c": 3.814}, "sites": [["Zr", "1a", 0, 0, 0], ["Rh", "2e", 0, 0.5, 0.5], ["Au", "1c", 0.5, 0.5, 0]], "relaxed_in": "r²SCAN", "starting_structure": "a calculated one from the Alexandria database"}, "values": {"magnetic_order": "ferromagnetic", "kind_of_order_is_decided_in_this_method": false, "net_moment_μB_per_formula_unit": 0.36, "magnetisation_T": 0.066, "site_moments_μB": {"Zr": -0.04, "Rh": 0.2, "Au": 0.05}, "spin_polarisation_at_fermi_level_percent": -32, "with_spin_orbit": {"sizes_of_spin_moments_μB": {"Rh": 0.19}, "net_spin_moment_μB_per_formula_unit": 0.35}, "without_it_on_the_same_k_points": {"sizes_of_spin_moments_μB": {"Rh": 0.21}, "net_spin_moment_μB_per_formula_unit": 0.38}, "list_of_orders": [{"order": "parallel spins", "energy_meV_per_magnetic_atom": 0}, {"order": "no moments", "energy_meV_per_magnetic_atom": 3.4}]}, "ground_state": {"method": "r²SCAN", "program": "dft", "energy_above_hull_meV_per_atom": 0}, "notes_on_the_results": {"notes": ["By their coarse meshes of k-points, the list's energies can be several meV off.", "The polarisation is averaged over about 0.1 eV, and is negative since it favours the minority spin.", "The magnetic order is undecided, since the lowest states are too close to rank with confidence. One of them has no moments, and the values are for another. DFT often gives a metal weak moments that the real one lacks, so this one's may not be real.", "This is the lowest state found from seven collinear starts. The list's distances and energies, per Rh, are from rougher runs with fewer k-points, on the structure relaxed from parallel spins. With the two compared states relaxed and with the full k-points, the best other state lies 2.0 meV per Rh higher."]}}